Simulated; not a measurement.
{"step": "HBr* → Br* + H*", "face": "Al₃Ti(110)", "about": "Part of a network of reactions for the thermal atomic layer deposition of Al3Ti on itself. The slab was cut from the crystal at rev-vdW-DF2's lattice (a = 3.833, c = 8.610 Å), and is 8.1 Å thick, with its lowest 57% of atoms held and Al outermost. In rev-vdW-DF2 it had the lowest surface energy of 23 endings of 9 low-index faces that aren't polar, each in its smallest cell, at chemical potentials midway between those of the film's equilibria with its two neighbouring solids. In rev-vdW-DF2's tests of this slab with Cl, CO and an adatom, a finer k-mesh than the energies' moved an energy of adsorption by up to 0.03 eV (1.9%), a wider cell (where the site was the same) by 0.007 eV (0.5%), and more held layers by 0.07 eV (4.5%), where the percentages are of those energies' mean size.", "method": "Plane-wave PAW DFT in our DFT code. rev-vdW-DF2 made the structures and vibrations, from starts that learned potentials proposed, and r²SCAN+rVV10, optB88-vdW and RPBE are single points on those structures. optB88-vdW is close kin to rev-vdW-DF2, so their agreement shows little, and RPBE has no dispersion, so it binds large fragments too weakly. A star marks what is adsorbed. Each fragment is alone in its cell on a clean face, where a film that grows is crowded and rough. Energies are electronic, with no zero-point energy unless they say so. The slab is Al66Ti18, with its lowest 48 atoms held, in a cell of 1.40 nm² by 25 Å, with a dipole correction. Its k-mesh is 2×2 shifted for structures and 3×3 shifted for energies, which are extrapolated from a Gaussian smearing of 0.2 eV. Each energy had a search for lower electronic states. rev-vdW-DF2's also tested for a magnet, and the other methods have spin only where it found one. Wavenumbers are with the slab held still, so by the reduced mass the stretch of a bond to one of its atoms is too low, by up to about half where that atom is much the lighter. Reactants and products are each at their lowest found, and apart, from runs that aren't among those timed here. Free molecules and solids were relaxed in rev-vdW-DF2 too, in cells and meshes of their own, and each method has one cutoff for them and the slab. Atoms count as bonded within 1.22 times the sum of their covalent radii plus 0.1 Å, and hollows of different stacking aren't told apart.", "search": "The learned potential PET-MAD began 18 scans and 40 guesses with the bonds half made, and refined the lowest, which it also tried at 24 other places. Another learned potential climbed from 32 copies of the lowest tops. DFT tried 4 of the lowest paths, and a lower one may exist. Moves between sites and conformers are taken to be faster than the step. One calculator jumped between all these structures, which is the likely cause of any warning on its trajectory's energy.", "known_errors": ["Against 15 barriers of small molecules on Ru, Rh, Ir and NiAl, derived from measurements (three are those of functionals that match molecular beams, one of them RPBE), the mean absolute error was 0.41 eV (46% of the mean size) in rev-vdW-DF2, 0.50 (55%) in r²SCAN+rVV10, 0.35 (39%) in optB88-vdW and 0.16 (18%) in RPBE. On average rev-vdW-DF2 put the 7 from the gas 0.56 eV (77%) too low, the 5 splittings on the surface 0.29 eV (31%) too low and the 3 recombinations 0.28 eV (22%) too high. In rev-vdW-DF2, 29 differences between them of over 0.2 eV (0.87 on average) were 58% off, and 86% had the right sign. So rev-vdW-DF2 missed our pass mark (0.2 eV and 25%, with differences under 50% off and 85% right in sign). RPBE met it. Trends between faces are barely tested. No measured case had a halogen, a precursor or a large ligand, or was on Mo or a silicide.", "A random 162 steps were searched again on PET-MAD alone, about three times as hard and from another seed. In rev-vdW-DF2 its top was over 0.1 eV lower (about 14% of a typical barrier) in 24, and that much higher in 11. Only 10 of the lower ones were converged saddles that lead to the products, and those were at most 0.5 eV lower.", "As a test of the program alone, VASP made r²SCAN+rVV10 single points on the same structures for 1099 steps of smaller fragments without spin. Its barriers differed from our DFT code's by a mean 0.004 eV (0.6% of their mean size), and by at most 0.03."], "outcome": "The top is a saddle that was converged on DFT's forces, with a negative curvature along its mode. DFT relaxations from its two sides gave the structures before and after it. Those could stop at 0.05 eV/Å, so either may be a shelf and no true minimum.", "top_above_the_reactants_eV": {"rev-vdW-DF2": 0.05, "r²SCAN+rVV10": 0.08, "optB88-vdW": 0.07, "RPBE": 0.16, "range": "0.11 eV, of values near zero (0.03 eV without RPBE)"}, "top_above_the_free_molecule_eV": {"rev-vdW-DF2": -0.23, "r²SCAN+rVV10": -0.19, "optB88-vdW": -0.24, "RPBE": 0.15, "range": "0.39 eV, 193% of their mean size (0.05 eV without RPBE)", "signs": "differ, but only by RPBE's"}, "reaction_energy_eV": {"rev-vdW-DF2": -1.41, "r²SCAN+rVV10": -1.51, "optB88-vdW": -1.43, "RPBE": -1.21, "range": "0.30 eV, 22% of their mean size (0.10 eV without RPBE)", "signs": "agree"}, "rates": {"about": "By transition-state theory, at kT/h over the highest in free energy of the top and the two sides, with no tunnelling, diffusion or count of equivalent paths. Where two fragments meet, a constant is per site, and is to be multiplied by both coverages. The adsorbate's atoms vibrate harmonically on a rigid slab, with imaginary modes and those under 50 cm⁻¹ raised to that, which understates the entropy of what is loosely bound.", "°C": [200, 300, 400], "forward": {"rev-vdW-DF2_zero_point_change_to_the_top_eV": -0.07, "rev-vdW-DF2_prefactor_over_the_top_at_300_°C_per_s": "1.0e+12", "log10_rate_constant_per_s": {"rev-vdW-DF2": [12.2, 12.2, 12.2], "r²SCAN+rVV10": [11.9, 12.0, 12.0], "optB88-vdW": [12.0, 12.0, 12.0], "RPBE": [11.0, 11.2, 11.3], "range": [1.2, 1.0, 0.9], "range_without_RPBE": [0.3, 0.2, 0.2]}}, "backward": {"rev-vdW-DF2_zero_point_change_to_the_top_eV": -0.09, "rev-vdW-DF2_prefactor_over_the_top_at_300_°C_per_s": "1.0e+13", "log10_rate_constant_per_s": {"rev-vdW-DF2": [-1.6, 1.0, 2.8], "r²SCAN+rVV10": [-3.0, -0.2, 1.8], "optB88-vdW": [-2.1, 0.6, 2.5], "RPBE": [-0.8, 1.7, 3.4], "range": [2.2, 1.9, 1.6], "range_without_RPBE": [1.4, 1.2, 1.0]}}, "from_the_gas": {"about": "Of an ideal gas that is trapped at every collision, and then either leaves or takes this step, on 15 sites a nm².", "collisions_per_site_and_s_at_10_Pa": [9000.0, 8200.0, 7500.0], "log10_chance_per_collision": {"rev-vdW-DF2": [-0.1, -0.2, -0.3], "r²SCAN+rVV10": [-0.2, -0.4, -0.5], "optB88-vdW": [-0.1, -0.2, -0.3], "RPBE": [-3.4, -3.1, -2.9], "range": [3.3, 2.9, 2.6], "range_without_RPBE": [0.1, 0.2, 0.2]}}}, "in_rev-vdW-DF2": {"apart": {"HBr*": "no bond to the slab", "Br*": "Br to 2 Al", "H*": "H to 2 Al and 1 Ti"}, "along_the_path": {"before": {"eV_against_the_top_on_the_structures_mesh": -0.04, "parting_Br1–H2_Å": 1.49, "bonded": "no bond to the slab"}, "top": {"eV_against_the_top_on_the_structures_mesh": 0.0, "parting_Br1–H2_Å": 1.62, "bonded": "Br to 1 Al"}, "after": {"eV_against_the_top_on_the_structures_mesh": -1.5, "parting_Br1–H2_Å": 3.4, "bonded": "Br to 2 Al; H to 2 Al and 1 Ti"}}, "at_the_top": {"bonds_to_the_slab_Å": {"Br1–Al(s)": [2.89]}, "own_bonds_Å": {"Br1–H2": 1.62}, "bader_charge_e": -0.36, "bader_charges_e": {"Br1": -0.38, "H2": 0.02}, "work_function_eV": {"clean": 4.3, "with_it": 4.45}, "largest_move_of_a_slab_atom_Å": 0.05, "wavenumbers_cm-1": "129i 28 49 310 441 693", "structure_Å": "Br1 0.00 0.00 2.53; H2 -0.19 0.99 1.26; Al(s) 0.08 -1.48 0.05"}}, "notes": ["No barrier was sought between the gas and its adsorbed state."], "run_times": ["a search for a fragment's poses with the learned potential PET-MAD (86 atoms): 81 s on 16 vCPUs (AMD EPYC).", "a search for a step's saddles with the learned potential PET-MAD (86 atoms): 933 s on 16 vCPUs (AMD EPYC).", "rev-vdW-DF2 search for a saddle and its ends in our DFT code, with the learned potential PET-MAD choosing the steps, 2 runs (86 atoms): 846 to 853 s each on 16 vCPUs (Intel Xeon).", "rev-vdW-DF2 relaxation of a slab in our DFT code (84 atoms): 22 s on 16 vCPUs (AMD EPYC).", "rev-vdW-DF2 single point on a slab in our DFT code, with a search for lower electronic states, 3 runs (84 to 86 atoms): 16 to 228 s each on 16 vCPUs (AMD EPYC).", "r²SCAN+rVV10 single point on a slab in our DFT code, with a search for lower electronic states, 2 runs (84 to 86 atoms): 87 to 177 s each on 16 vCPUs (AMD EPYC, Intel Xeon).", "optB88-vdW single point on a slab in our DFT code, with a search for lower electronic states, 2 runs (84 to 86 atoms): 23 to 38 s each on 16 vCPUs (AMD EPYC).", "RPBE single point on a slab in our DFT code, with a search for lower electronic states, 2 runs (84 to 86 atoms): 21 to 31 s each on 16 vCPUs (AMD EPYC).", "searches for saddles and their ends with a learned potential, and not DFT (86 atoms): 17 s on one shared H100.", "rev-vdW-DF2 force constants of an adsorbate by finite differences in our DFT code (86 atoms): 303 s on 16 vCPUs (Intel Xeon)."]}